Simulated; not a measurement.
{"formula": "NaZr2(AsO4)3", "space_group": "R-3c", "property": "band gap under pressure", "method": {"name": "r²SCAN, from cells of slightly less and more volume with the shape and atoms relaxed, at 0 K", "program": "dft", "known_error": "In our tests of r²SCAN on nine mostly stiff crystals without moments, the gap's dE/d ln V was on average 1.0 eV from the measured one and its dE/dP 7 meV per GPa, though a soft crystal's error per GPa can be many times that."}, "notes": ["The remaining notes are on the crystal's structure and ground state.", "The gap in r²SCAN is typically 20 to 30% too narrow, by our tests."], "caution": "Some of these results are doubtful; see the notes after them.", "structure": {"cell": {"a": 9.212, "c": 23.024}, "sites": [["Na", "6b", 0, 0, 0], ["Zr", "12c", 0, 0, 0.1426], ["As", "18e", 0.2913, 0, 0.25], ["O", "36f", 0.0092, 0.1915, 0.1904], ["O", "36f", 0.0225, 0.1843, 0.917]], "relaxed_in": "r²SCAN", "starting_structure": "a measured one from the Crystallography Open Database"}, "values": {"gap_slope_with_pressure_meV_per_GPa": 4.9, "gap_slope_with_log_volume_eV": -0.39, "least_direct_gap_slope_with_log_volume_eV": -0.39, "hydrostatic_bulk_modulus_GPa": 78.9}, "ground_state": {"method": "r²SCAN", "program": "dft", "energy_above_hull_meV_per_atom": 0, "band_gap_eV": 4.73, "magnetic_order": "none"}, "notes_on_the_results": {"notes": ["With 2% less and more volume (steps of 0.02 in ln V), and the shape and atoms relaxed, the pressure changes by +1.64 and −1.52 GPa, which is a bulk modulus of 78.9 GPa. Each 1% of volume changes a by 0.20% and c by 0.60%.", "The r²SCAN gap changes by +10 meV when squeezed and by −6 meV when stretched, so dE/d ln V is −0.39 eV and dE/dP is 4.9 meV per GPa.", "The gap stays direct, so the least direct gap has nearly the same slope.", "A slope of under 1 eV in the volume is within the method's error, so even its sign is unsure."]}, "run_times": {"this_property": ["r²SCAN relaxation in a fixed cell, 5 runs (36 atoms, 4×4×4 k-mesh): from 15 s (3 steps) to 32 s (6 steps) on 16 vCPUs (AMD EPYC), summing to 1.9 min.", "r²SCAN single point with band energies, 3 runs (36 atoms, 16 k-points, bands at 24 k-points): 7 to 13 s each on 16 vCPUs (AMD EPYC), summing to 33 s.", "Together these used 39 vCPU-minutes."]}}